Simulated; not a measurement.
{"formula": "Zr2ZnAl2", "space_group": "C2/m", "property": "orbital make-up of the electronic states", "method": {"name": "r²SCAN, with Löwdin's projections of the states", "program": "our DFT code", "known_error": "In our tests on 61 crystals, our DFT code and VASP agreed within 0.05 eV on a centre and 1 point on a share nine times in ten, but another choice of orbitals often changes a share by 10 to 60% of itself, and typically moves a centre by 0.1 eV, or by 0.3 for an early metal's d and 0.7 for a metal's p."}, "notes": ["Our DFT code projects the states on free atoms' orbitals, made orthogonal by Löwdin's method, and our own script averages over energy, so counts and shares are approximate.", "A shell's centre is the mean energy of the middle 80% of its filled states, over all its element's atoms, and its marks are the means around their 10% and 90% points. Its count includes its share of the bonds, so a formally empty shell has one too.", "In our tests against measurement (in arXiv:1505.05245 and arXiv:2007.11150), r²SCAN put the d states of Zn and Cd 1.6 to 3.2 eV too high.", "Energies are from the Fermi level, and states are counted down to −17 eV. A shell may have gaps between its marks, so its centre is a mean and needn't be a level. Weight in a distant band can pull a mark far out, and the centre too.", "Densities of states are of both spins, and are converged to about 5%, except beside narrow peaks and in dips. Those at the Fermi level are averaged over about 0.1 eV, so beside a steep edge they take in its tail.", "The rest of the states lies in shells that aren't named, such as most elements' outer s, or in no orbital, as between the atoms. Most metals' empty p shells aren't projected on, so their neighbours' counts and shares take in part of that weight."], "structure": {"cell": {"a": 10.189, "b": 4.096, "c": 9.897, "beta": 116.24}, "sites": [["Zr", "4i", 0.0011, 0, 0.3261], ["Zr", "4i", 0.1823, 0, 0.1024], ["Zn", "4i", 0.2856, 0, 0.6681], ["Al", "4i", 0.356, 0, 0.4353], ["Al", "4i", 0.4676, 0, 0.1127]], "relaxed_in": "r²SCAN", "starting_structure": "a calculated one from the Alexandria database"}, "values": {"filled_shells": {"Zr 4d": {"electrons_per_atom": 3.2, "centre_eV": -1.54, "lower_mark_eV": -4.7, "upper_mark_eV": -0.3}, "Zn 3d": {"electrons_per_atom": 9.9, "centre_eV": -7.54, "lower_mark_eV": -7.8, "upper_mark_eV": -7.3}, "Al 3p": {"electrons_per_atom": 2.6, "centre_eV": -2.48, "lower_mark_eV": -6.2, "upper_mark_eV": -0.8}}, "states_at_the_fermi_level_per_eV_per_atom": 0.61, "mean_states_per_eV_per_atom_in_ranges_from_the_fermi_level": {"−1.5 to 0 eV": 0.82, "−0.3 to 0 eV": 0.53, "0 to 0.3 eV": 0.53, "0 to 1.5 eV": 0.44}, "shares_at_the_fermi_level_percent": {"Zr 4d": 78, "Al 3p": 13, "Zn 3d": 1, "the rest": 8}, "states_at_the_fermi_level_per_eV_per_atom_of_its_element": {"Zr 4d": 1.19, "Zn 3d": 0.025, "Al 3p": 0.2}}, "ground_state": {"method": "r²SCAN", "program": "our DFT code", "energy_above_hull_meV_per_atom": 53, "magnetic_order": "none"}, "notes_on_the_results": {"notes": ["Within 1.5 eV of the Fermi level the density of states, per eV and atom and averaged over about 0.1 eV, is highest (1.11) at −1.25 eV. It stays above half of that from −1.83 to −0.38 eV, which reaches beyond those 1.5 eV. Within 1.5 eV of the Fermi level it is lowest (0.27) at +1.00 eV."]}, "run_times": {"this_property": ["Our DFT code, r²SCAN single point with density of states (10 atoms, 10×10×10 k-mesh, 18×18×18 k-mesh for the density of states): 87 s on 16 vCPUs (AMD EPYC)."]}}